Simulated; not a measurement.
{"formula": "Li2IrO3", "space_group": "C2/m", "property": "the optical frequencies, with the atoms that move in each", "method": {"name": "lattice dynamics at Γ, starting from the crystal as relaxed in vdW-DF-cx", "program": "VASP 6.6.1", "run_in": "vdW-DF-cx", "as_run": ["VASP calculated the vibrations at Γ from displacements in vdW-DF-cx, for the relaxed crystal, in its magnetic order."], "in_general": "The harmonic frequencies at the zone centre of the primitive cell are calculated in the ground state's own method and magnetic order, for a metal or an insulator. They leave out the longitudinal shift, anharmonicity and the rest of the zone, so they can't show that a crystal is stable. Against 15 or more crystals' measurements, r²SCAN's and HSE06's highest frequency was typically 2 or 3% off, more if soft. Our DFT code gives the force constants, or VASP the forces on displaced atoms, from which our own scripts take them. The scripts impose the crystal's symmetry and the acoustic sum rule, and find the modes.", "caveats": ["The ground state's runs didn't search the filling of the open d or f shell, so a state of lower energy, perhaps with a gap, may have been missed."]}, "notes": ["VASP calculated the vibrations at Γ from displacements in vdW-DF-cx, for the relaxed crystal, in its magnetic order."], "caution": "Some of these results are doubtful; see the notes after them.", "structure": {"cell": {"a": 5.043, "b": 8.921, "c": 5.12, "beta": 109.07}, "sites": [["Li", "2a", 0, 0, 0], ["Li", "2d", 0, 0.5, 0.5], ["Li", "4g", 0, 0.3402, 0], ["Ir", "4h", 0, 0.1688, 0.5], ["O", "4i", 0.2317, 0, 0.7316], ["O", "8j", 0.2491, 0.1703, 0.2601]], "relaxed_in": "vdW-DF-cx", "starting_structure": "a calculated one from the Open Quantum Materials Database"}, "values": {"lowest_optical_vibration_at_Γ_in_cm⁻¹": -59, "highest_vibration_at_Γ_without_the_longitudinal_shift_in_cm⁻¹": 599}, "notes_on_the_results": {"notes": ["Optical vibrations at Γ in cm⁻¹, each with the element that has the largest share of its kinetic energy: 59i (79% Ir), 153 (80% Ir), 161 (92% Ir), 219 (93% Li), 221 (90% Li), 240 (59% Li), 283 (94% O), 296 (59% O), 306 (95% O), 306 (88% Li), 322 (96% Li), 325 (77% O), 329 (64% O), 334 (84% Li), 338 (83% Li), 346 (93% Li), 352 (74% Li), 391 (93% O), 395 (84% Li), 402 (81% Li), 439 (82% Li), 455 (90% O), 482 (78% O), 496 (87% O), 499 (74% O), 500 (78% O), 507 (92% O), 525 (93% O), 535 (60% O), 536 (100% O), 536 (100% O), 541 (97% O), 599 (100% O).", "An imaginary frequency means that in vdW-DF-cx the crystal would distort along that vibration. Moving the atoms along the vibration at 59i cm⁻¹ would lower the space group to P-1.", "By site, the lowest vibration's kinetic energy is 79% Ir and 15% O2.", "With an imaginary vibration, no element's frequency in step with its copies is given, nor the root mean square of all."], "on_the_method": {"caveats": ["An imaginary frequency means that in vdW-DF-cx the crystal would distort along that vibration."]}}, "run_times": {"this_calculation": ["VASP, vdW-DF-cx forces in one displaced cell for Γ phonons, 20 runs (12 atoms, 864 k-points, spin-polarised): 6.2 to 31 min each on 16 vCPUs, summing to 4.8 h."]}}